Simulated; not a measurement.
{"formula": "HfTaN", "space_group": "P4/nmm", "property": "electron–phonon coupling and superconductivity", "method": {"name": "Harmonic phonons and their coupling to the electrons by linear response in PBEsol, with spin–orbit coupling, and then the isotropic Eliashberg equations, with an assumed μ* of 0.13, the conventional value (arXiv:cond-mat/9604124), which we take at the phonons' root mean square energy", "program": "dft", "known_error": "In our tests on 11 heavy superconductors it gave 0.4 to 3.4 times the measured transition temperatures, and typically 0.8 times."}, "notes": ["The mesh of phonons stands for a supercell 12 Å wide. The electrons' smearing of 0.4 eV, with which the phonons were calculated, can hide a weak charge-density wave. For the sums over the Fermi surface, the phonons and their coupling were interpolated onto a much denser mesh.", "Our own script gets the gap at 0 K, which is Δ and not 2Δ, from the isotropic transition by Mitrović's fit, the coherence length from that gap, and the penetration depth from λ and the plasma energy, as means over directions for a crystal without defects.", "It's in PBEsol since we don't run r²SCAN's linear response with spin–orbit coupling."], "caution": "Some of these results are doubtful; see the notes after them.", "values": {"electron_phonon_coupling_lambda": 0.51, "lambda_by_the_element_that_moves": {"Hf": 0.2, "Ta": 0.2, "N": 0.11}, "three_lowest_branches_share_of_lambda_percent": 31, "most_strongly_coupled_share_of_the_zone_that_gives_half_of_lambda_percent": 38, "superconducting_temperature_K": 1.5, "superconducting_temperature_at_other_mu_star_K": {"0.10": 2.5, "0.16": 0.79}, "superconducting_temperature_anisotropic_K": 2.7, "superconducting_temperature_by_mcmillans_formula_K": 1.8, "superconducting_temperature_by_allen_and_dynes_formula_K": 1.8, "superconducting_gap_meV": 0.22, "gap_spread_percent": 140, "london_penetration_depth_nm": 49, "coherence_length_nm": 330, "sommerfeld_coefficient_with_phonon_enhancement_mJ_per_K2_per_mol_of_formula_units": 5.1, "states_of_both_spins_at_fermi_level_per_eV_per_atom": 0.47, "plasma_energy_eV": 5.0, "root_mean_square_fermi_speed_1e6_m_per_s": 0.53, "coupling_weighted_logarithmic_mean_phonon_energy_meV": 19, "coupling_weighted_root_mean_square_phonon_energy_meV": 32, "lambda_times_mean_square_phonon_energy_meV2": 510, "phonon_energy_below_which_half_of_lambda_lies_meV": 16, "highest_phonon_energy_meV": 74}, "structure": {"origin_choice": 2, "cell": {"a": 3.303, "c": 7.74}, "sites": [["Hf", "2c", 0.25, 0.25, 0.1488], ["Ta", "2c", 0.25, 0.25, 0.5876], ["N", "2c", 0.25, 0.25, 0.8664]], "relaxed_in": "r²SCAN", "starting_structure": "a calculated one, made by putting other elements into a structure from the Materials Project or the Crystallography Open Database and relaxing it with the learned potential PET-OMat"}, "ground_state": {"method": "r²SCAN", "program": "dft", "energy_above_hull_meV_per_atom": 48, "magnetic_order": "none"}, "notes_on_the_results": {"notes": ["The values aren't for the structure given, but for the one to which it relaxes again in PBEsol without spin–orbit coupling, where its volume is 1.6% smaller.", "The density of states is averaged over much less than 0.1 eV, and a mean over that range differs from it.", "The anisotropic transition temperature is from equations that let the gap vary over the Fermi surface, and follow the density of states away from the Fermi level. At a quarter of that temperature, the middle 90% of the states at the Fermi level have gaps of 0.18 to 0.60 meV, a spread of 136% of their mean.", "With an eighth of the points on the mesh for the Fermi surface, λ comes out 13% lower, and the transition 0.8 K lower. That is usually mostly the coarser mesh's own error, and no error bar. The full mesh's density of states is within 3% of the converged one. The phonons' own mesh wasn't refined. At q = (0, 0, 0.5), q = (0.5, 0, 0.5) and q = (0.5, 0.5, 0.5) in the reciprocal axes of the cell that is given, where a distortion would double the primitive cell, the phonons are merely interpolated, so an instability there could be missed."]}, "run_times": {"this_property": ["PBEsol single point, 2 runs (6 atoms): 2 s (100 k-points) and 19 s (1,024 k-points) on 4 vCPUs (Intel Xeon).", "PBEsol relaxation, 2 runs (6 atoms): 14 s (1,024 k-points, 5 steps) and 24 s (432 k-points, 7 steps) on 4 vCPUs.", "PBEsol+SOC DFPT electron–phonon coupling with its ground state, Boltzmann resistivity and Eliashberg equations (6 atoms, 432 k-points, 16-point q-mesh, 8,192-point fine k- and q-mesh): 23 min on 60 vCPUs (AMD EPYC).", "Together these used 23 vCPU-hours."]}}